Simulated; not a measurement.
{"subject": "Diffusion of one Os adatom on monolayer 1T-SnS₂", "series": ["Adatoms on monolayer 1T-SnS₂, in which the adatom changes", "Os adatoms on free-standing monolayers, in which the monolayer changes"], "substrate": "The cell has Sn₁₆S₃₂ and one adatom, in 14.62 × 14.62 Å at 60°, and is 18.4 Å high. The sheet is free-standing, with no atom held, and its unstrained r²SCAN+rVV10 lattice constant is 3.655 Å. The clean slab was relaxed in each semilocal method, also from one random shake, which found nothing lower by over 0.02 eV.", "method": {"r²SCAN+rVV10": "Plane-wave PAW in our DFT code, with a cutoff of 570 eV (the middle of a smooth one), 2 × 2 k-points centred on Γ, Gaussian smearing of 0.01 eV extrapolated to zero, and a dipole correction. Spin is collinear, with a free moment. Each site and saddle is converged to 0.03 eV/Å on DFT's own forces, and each saddle's DFT curvature along its path is negative or nearly zero, unless a doubt says otherwise. Forces had an SCF tolerance of 1e-6 eV an atom, which is looser than the default. Each energy had the default, and the program's search for lower electronic states.", "rev-vdW-DF2": "Converged in the same way at its own lattice constant (+0.8%), with a cutoff of 420 eV. Its points began at r²SCAN+rVV10's, and it had no search of its own for other sites or paths.", "PBEsol": "Converged in the same way at its own lattice constant (-0.3%), with a cutoff of 420 eV. Its points began at r²SCAN+rVV10's, and it had no search of its own for other sites or paths.", "HSE06+D3(BJ)": "Single points on r²SCAN+rVV10's structures, at 420 eV, with the search for lower electronic states. D3 has its published weights, under which its coefficients can jump along a path, so the barriers are HSE06's without it. Only each route's highest saddle was repeated.", "search": "The learned potential PET-MAD-S v1.6.0 and then PET-OMat-S v1.0.0, corrected to this case's 24 r²SCAN+rVV10 points, proposed the structures. From 8 unlike places it found 3 sites and traced 5 paths between sites. Exchange with the surface's atoms isn't covered. Every energy here is DFT's, but which sites a saddle joins, and the stability of each point in other directions, rest on that corrected potential.", "left_out": "The energies have no zero-point or thermal part, and no spin–orbit coupling. The cell is neutral, and the surface has no defects but those named."}, "known_errors": ["Against 87 measured barriers on flat faces, mostly of metals, r²SCAN+rVV10's median error is 26% (0.08 eV), more often too high than too low, which misses our mark of 20%. Between cases that share an adatom or a substrate and differ by over 0.1 eV, it has the right order in 169 of 186 pairs, with a mean error of 47% of the mean difference. The measurements have errors too, and those of different laboratories sometimes differ severalfold. Only 9 of them aren't on metals (Ge(001), Si(001), TiO2(110), graphene), and there the median error is 31% (0.09 eV), or 26% in PBEsol.", "Against 26 measured adsorption energies of metal atoms, nearly all on metals, r²SCAN+rVV10's median error is 26% (0.53 eV; always guessing the measured median gives 15%), and it binds too strongly in 21. That misses our mark of 10%.", "A harder search from other starts, begun on another potential, was made for 10 random cases of this sort. It changed 1 of 8 barriers by over 0.03 eV (+0.03 eV), and 1 more had a value in only one of the searches. Rearranged structures are only met by chance, and it met one over 0.1 eV below the usual search's lowest in none of those cases. In one its lowest site was 0.4 eV (15%) higher.", "In 5 random cases on sheets, a wider cell changed barriers by a mean of 0.01 eV (2% of their mean size) and at most 0.02 eV, and adsorption energies by a mean of 0.03 eV (1% of their mean size) and at most 0.08 eV. In 1 case the larger cell gave no barrier."], "meanings": "An adsorption energy is from the clean slab and the free atom, and is negative where the atom binds. A barrier for hopping is the highest saddle on the lowest route that was found from the adatom's lowest site to a copy of it, less that site's energy. A structure counts as rearranged, and not as a site, if an atom of the slab has left its place, or if the adatom lies over 2 Å below where it would touch the slab from above (by covalent radii).", "doubts": ["Some of these results are doubtful; see the notes after them."], "energies_eV": {"barrier for hopping, in the easiest direction": {"r²SCAN+rVV10": 2.342, "rev-vdW-DF2": 2.142, "PBEsol": 2.153, "HSE06": 2.303}, "adsorption energy": {"r²SCAN+rVV10": -5.562, "rev-vdW-DF2": -6.421, "PBEsol": -6.905, "HSE06+D3(BJ)": -5.253}}, "agreement_between_methods": ["The barrier for hopping spans 0.200 eV among these 4 methods, or 9% of their mean size.", "The adsorption energy spans 1.652 eV among these 4 methods, or 27% of their mean size.", "They agree on the sign of each energy that more than one of them gives."], "second_code": "r²SCAN+rVV10 single points in VASP, on our DFT code's structures in that functional, at 600 eV and with its own PAW datasets, put the barrier for hopping in the easiest direction at 2.328 eV. That is -0.014 eV (-1%) from our DFT code's, and VASP's largest force on a free atom is 0.12 eV/Å.", "rates_per_second": {"about": "At 25, 100, 250 and 400 °C, for crossing one copy of that saddle from the site that its barrier counts from, by transition-state theory with no tunnelling or recrossing. The prefactors haven't been checked against measurements, and an error of 0.1 eV in a barrier changes a rate 49-fold at 25 °C and 5.6-fold at 400 °C.", "hopping, in the easiest direction": {"prefactor": "6.2e12, 7.8e12, 1.1e13, 1.4e13 (assumed to be kT/h, so these rates may be tenfold off or more)", "r²SCAN+rVV10": "1.6e-27, 1.8e-19, 3.0e-10, 4.1e-5", "rev-vdW-DF2": "3.9e-24, 9.1e-17, 2.5e-8, 1.3e-3", "PBEsol": "2.5e-24, 6.5e-17, 2.0e-8, 1.1e-3", "HSE06": "7.3e-27, 6.1e-19, 7.1e-10, 8.0e-5", "fastest_over_slowest": "2.4e3, 5.0e2, 84, 31"}}, "routes_in_r²SCAN+rVV10": {"barrier for hopping, in the easiest direction": "Routes of this height span the whole plane. On the corrected potential one of them has 5 moves, of 0.5, 1.9, 0.3, 1.9 and 0.5 Å, and advances by (-3.7, 0.0) Å."}, "sites_and_saddles_in_r²SCAN+rVV10": {"lowest site": {"nearest_neighbours_A": "3 S at 2.24, 1 Sn at 2.48", "height_over_the_clean_slab's_outermost_atom_A": 0.15, "most_displaced_atom_of_the_slab": "Sn, by 0.87 Å", "adatom's_Bader_charge_e": 0.35, "adatom's_Hirshfeld_moment_muB": 0.71, "cell's_moment_muB": 2.0, "highest_filled_and_lowest_empty_level_at_the_sampled_k_points_from_the_vacuum_eV": {"r²SCAN+rVV10": [-5.5, -5.32], "HSE06+D3(BJ)": [-5.63, -5.09]}, "atoms_around_the_adatom_A": "Os 0.00 0.00 0.00; S 0.00 -2.24 0.03; S -1.94 1.11 0.03; S 1.94 1.12 0.03; Sn 0.00 0.00 -2.48; S 0.00 2.29 -3.29; S 1.98 -1.15 -3.29; S -1.98 -1.15 -3.29; Sn 1.86 3.18 -1.61; Sn -1.86 3.18 -1.61; Sn 3.69 0.01 -1.61; Sn 1.83 -3.20 -1.61; Sn -3.69 0.01 -1.61; Sn -1.83 -3.20 -1.61; S 0.00 4.19 -0.14"}, "saddle of the hop": {"energy_over_the_lowest_site_eV": 2.342, "nearest_neighbours_A": "1 S at 2.17, 1 S at 2.18, 1 S at 2.23", "height_over_the_clean_slab's_outermost_atom_A": 1.09, "most_displaced_atom_of_the_slab": "S, by 0.78 Å", "adatom's_Bader_charge_e": 0.48, "adatom's_Hirshfeld_moment_muB": 0.0, "highest_filled_and_lowest_empty_level_at_the_sampled_k_points_from_the_vacuum_eV": {"r²SCAN+rVV10": [-5.28, -4.98], "HSE06+D3(BJ)": [-5.31, -4.75]}, "adatom's_rough_share_of_the_motion_along_the_path": 0.34, "atoms_around_the_adatom_A": "Os 0.00 0.00 0.00; S 0.13 2.05 -0.70; S -2.06 -0.22 -0.68; S 1.86 -0.54 -1.10; Sn 0.31 -1.59 -2.88; Sn -1.78 1.70 -2.47; Sn 1.99 1.63 -2.57; S 0.14 -3.49 -1.18; S 0.03 0.58 -4.03"}}, "clean_surface": {"band_edges_on_a_Γ_centred_3x3_mesh_from_the_vacuum_eV": {"r²SCAN+rVV10": [-7.12, -5.16], "HSE06+D3(BJ)": [-7.41, -4.94]}, "the_same_at_the_k_points_of_the_adatom's_runs,_which_can_miss_the_edges": {"r²SCAN+rVV10": [-7.12, -5.16], "HSE06+D3(BJ)": [-7.41, -4.94]}}, "free_atom": {"moment_muB": {"r²SCAN+rVV10": 4.0, "rev-vdW-DF2": 4.0, "PBEsol": 4.0, "HSE06+D3(BJ)": 4.0}}, "notes_on_the_results": {"doubts": ["In r²SCAN+rVV10 and HSE06+D3(BJ) the spin differs between a site and its saddle. The barrier assumes that it changes freely, and a crossing of the two states elsewhere on the path could lie higher."]}, "run_times": ["r²SCAN+rVV10 scan of a sheet's lattice constant in our DFT code (3 atoms): 14 s on 8 vCPUs (AMD EPYC).", "r²SCAN+rVV10 relaxation of a clean slab in our DFT code (48 atoms): 58 s on 16 vCPUs (AMD EPYC).", "search for sites and paths on the learned potential PET-MAD-S v1.6.0 (49 atoms): 97 s on 8 vCPUs (Intel Xeon).", "r²SCAN+rVV10 single points that steer the search in our DFT code, 4 runs (49 atoms): 11 to 19 s each on one H100.", "search for sites and paths on the learned potential PET-MAD-S v1.6.0, corrected to the DFT points so far, 3 runs (49 atoms): 214 to 273 s each on 8 vCPUs (AMD EPYC, Intel Xeon).", "r²SCAN+rVV10 points that settle a minimum, and its search for lower states, in our DFT code (49 atoms): 40 s on one H100.", "r²SCAN+rVV10 points that settle a saddle, and its search for lower states, in our DFT code, 2 runs (49 atoms): 55 to 65 s each on one H100.", "search for sites and paths on the learned potential PET-OMat-S v1.0.0, corrected to the DFT points so far (49 atoms): 239 s on 8 vCPUs (AMD EPYC).", "r²SCAN+rVV10 single point of a clean slab, with the search for lower states, in our DFT code (48 atoms): 65 s on 16 vCPUs (AMD EPYC).", "r²SCAN+rVV10 states of a free atom in our DFT code (1 atoms): 363 s on 8 vCPUs (AMD EPYC).", "r²SCAN+rVV10 single point of a clean slab, for its band edges, in our DFT code (48 atoms): 8 s on one H200.", "rev-vdW-DF2 scan of a sheet's lattice constant in our DFT code (3 atoms): 21 s on 8 vCPUs (AMD EPYC).", "rev-vdW-DF2 relaxation of a clean slab in our DFT code, 2 runs (48 atoms): 14 to 67 s each on 16 vCPUs (AMD EPYC).", "rev-vdW-DF2 single point of a clean slab, with the search for lower states, in our DFT code (48 atoms): 38 s on 16 vCPUs (AMD EPYC).", "rev-vdW-DF2 states of a free atom in our DFT code (1 atoms): 43 s on 8 vCPUs (AMD EPYC).", "rev-vdW-DF2 points that settle a minimum, and its search for lower states, in our DFT code (49 atoms): 87 s on one H100.", "rev-vdW-DF2 points that settle a saddle, and its search for lower states, in our DFT code (49 atoms): 36 s on one H100.", "PBEsol scan of a sheet's lattice constant in our DFT code (3 atoms): 15 s on 8 vCPUs (AMD EPYC).", "PBEsol relaxation of a clean slab in our DFT code, 2 runs (48 atoms): 8 to 37 s each on 16 vCPUs (AMD EPYC).", "PBEsol single point of a clean slab, with the search for lower states, in our DFT code (48 atoms): 32 s on 16 vCPUs (AMD EPYC).", "PBEsol states of a free atom in our DFT code (1 atoms): 23 s on 8 vCPUs (AMD EPYC).", "PBEsol points that settle a minimum, and its search for lower states, in our DFT code (49 atoms): 28 s on one H100.", "PBEsol points that settle a saddle, and its search for lower states, in our DFT code (49 atoms): 29 s on one H100.", "HSE06+D3(BJ) single point of a clean slab, with the search for lower states, in our DFT code (48 atoms): 22 s on one H200.", "HSE06+D3(BJ) states of a free atom in our DFT code (1 atoms): 183 s on 8 vCPUs (Intel Xeon).", "HSE06+D3(BJ) single point of a clean slab, for its band edges, in our DFT code (48 atoms): 8 s on one H200.", "HSE06+D3(BJ) single points, with the search for lower states, in our DFT code (49 atoms): 61 s on one H100."]}